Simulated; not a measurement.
{"material": "amorphous SiO₂/largely crystalline HfO₂ with an oxide layer of Ho, at 3.6×10¹⁴ cations/cm²", "family": "thinner and thicker dipole layers between amorphous silica and largely crystalline hafnia", "design": {"dopant": "Ho", "codopant": null, "share": 50, "cations": 4}, "added_cations_1e14_per_cm2": {"Ho": 3.63}, "method": "Learned potentials made this structure. NEP89 quenched the two films, and PET-MAD relaxed them, and then, with every mass set to 25 u, melted the middle of the stack at 5000 K, held it at 3200 K for 4.5 ps, cooled it to 1400 K in 9 ps and then to 100 K, and relaxed it. r²SCAN in our DFT code at 500 eV (PAW, Γ point, dipole correction) then relaxed it for up to 12 steps, towards 0.12 eV/Å. Atoms tagged 0 stayed where the potentials put them, and those tagged 2 moved as one body. The undoped stacks' and crystalline oxides' values were calculated beforehand in our DFT code, with the same PAW files. A threshold shift is the vacuum step of a blank, which is the same stack with a layer of HfO₂, less this stack's. The learned potential is poor for open 4f shells, so it melted Y in place of Ho, and only the DFT relaxation tells the two apart. There Ho is trivalent, with its 4f electrons held in the core, so their levels are left out of the gap. The blank's layer has as many cations as this one. What HSE06 adds to the blank is taken from a blank with eight. No cell was tested for whether bonds still join the silica to the hafnia.", "check_against_measurements": "At this dose the method failed its check. With La, Al and Y, mean shifts from the blank were 0.165 V off, where predicting no shift gives 0.166, though the three came out in the measured order. From the stack with no layer, which wasn't the check's zero, they were 0.05 V off. The measured values were interpolated or scaled from other doses, and the other elements and quantities are unchecked at this one. No measured shift was compared for Ho.", "limits": "There is no silicon channel, gate metal or fixed charge, and the layer was put at the interface by hand. The potentials have no explicit long-range electrostatics. PET-MAD's energies favour large dipoles more than r²SCAN's do, so it probably exaggerates differences between layers. The slab's free faces can set its gap. The melt's height is fixed by an assumed volume for each oxide, which the added thickness mostly repeats.", "note": "This is one small glass. Its step scatters from glass to glass by 0.6 to 1.2 V, depending on the layer, so only the mean of many is a prediction. A state's shares are as our DFT code divides it among the atoms, and another division would give other shares.", "caution": "Some of these results are doubtful; see the notes after them.", "zero_of_the_shifts": "The blank only adds HfO₂ to HfO₂, which should shift nothing, yet its vacuum step lies 0.21 ± 0.05 V from that of the stack with no layer, for an unknown cause. So the zero of these shifts is unsure by about that much, and those from the blank were mostly more negative than the measured ones. This layer's mean shift is negative from the blank and positive from the stack with no layer, so the calculation doesn't show which way it moves a threshold.", "threshold_shift_of_all_cells_V": {"mean": -0.063, "standard_error": 0.062, "cells": 128, "mean_from_the_stack_with_no_layer": 0.15}, "r2SCAN": {"vacuum_step_hafnia_less_silica_eV": -2.275, "slab_gap_eV": 3.784, "highest_filled_state_shares": {"O": 0.95, "Si": 0.04, "Hf": 0.01, "Ho": 0.0}, "lowest_empty_state_shares": {"O": 0.39, "Si": 0.0, "Hf": 0.61, "Ho": 0.0}, "threshold_shift_V": 0.604, "largest_force_left_eV_per_angstrom": 0.075, "dopants": {"Ho": {"effective_coordination_number": 5.58, "oxygen_bond_angstrom": 2.237, "share_of_its_oxygens_on_Si": 0.39, "share_of_its_oxygens_on_Hf": 0.72}}, "Si_O_Si_bridges": 44, "oxygens_on_one_Si": 9, "O_O_bonds": 0}, "structure_from_the_learned_potentials": {"cell_angstrom": [10.5, 10.5, 28.0], "elements": "O Si O O O O O O O O O O O Si Si Si O O Si Si O O O O Si Si O Si Si O Si O Si O O O O Si O Si Si O O O Si O O O O O Si O O O O O O O Si O Si O Si O O Si Si Si Si O O O Hf O O Hf Hf O O O O O O O O O O O O Hf O O O Hf O Hf O O O O O O Hf O Hf O O Hf Hf Hf O O Hf O O O Hf Hf O O O O Hf O Hf Hf O Hf O Hf O Hf O O Hf Hf O O O Hf O O O Hf O O Ho Ho Ho O O Ho O O", "tags": "0110011100010000110011011111000110010011100000101001011000011110001100111112112222211121222111121121222111221121222211221121212211222112221112121111111111", "positions_angstrom": [[9.02, 7.674, 6.128], [9.906, 7.711, 11.461], [2.615, 7.014, 10.993], [6.569, 7.898, 8.738], [5.704, 0.952, 7.78], [3.191, 7.927, 13.383], [4.227, 5.59, 12.598], [2.328, 1.574, 10.094], [7.184, 9.766, 6.19], [5.627, 4.313, 5.562], [6.888, 3.154, 7.447], [9.777, 3.911, 12.819], [9.786, 10.264, 6.088], [10.114, 6.482, 6.466], [3.222, 9.884, 6.408], [6.782, 3.162, 5.819], [6.68, 6.437, 12.75], [6.72, 9.166, 12.708], [4.653, 4.762, 6.828], [9.652, 3.538, 6.103], [6.186, 3.927, 12.034], [0.263, 7.704, 10.023], [3.261, 10.345, 7.96], [5.724, 2.627, 9.83], [5.702, 5.491, 11.924], [2.934, 6.574, 12.513], [2.116, 9.458, 9.876], [1.908, 1.622, 14.44], [9.175, 4.836, 8.725], [6.327, 1.685, 5.328], [5.993, 0.391, 6.256], [7.131, 10.103, 10.245], [7.352, 7.802, 13.332], [0.166, 2.249, 5.961], [3.303, 5.57, 6.403], [2.291, 8.956, 17.1], [5.41, 5.811, 7.794], [2.508, 6.942, 6.82], [7.156, 7.718, 14.937], [5.462, 2.593, 11.422], [7.756, 8.818, 9.459], [2.224, 7.022, 8.413], [3.272, 8.268, 6.328], [9.987, 6.098, 8.058], [8.67, 9.215, 6.619], [1.891, 0.118, 5.787], [8.466, 7.976, 10.65], [4.352, 3.371, 7.664], [8.514, 0.599, 12.374], [10.084, 5.055, 5.656], [0.534, 0.724, 6.49], [9.686, 4.252, 10.121], [1.067, 7.062, 6.109], [1.731, 1.867, 12.814], [6.0, 1.198, 12.023], [8.748, 9.251, 8.24], [8.274, 3.358, 5.247], [9.363, 3.619, 7.686], [5.638, 2.512, 8.253], [3.89, 2.802, 11.732], [7.134, 0.0, 11.839], [1.86, 5.75, 13.449], [10.479, 4.508, 11.485], [4.597, 10.316, 5.688], [0.81, 0.624, 8.12], [6.348, 6.304, 8.994], [2.335, 2.514, 11.437], [1.83, 7.839, 9.796], [2.168, 0.381, 9.01], [7.698, 5.417, 8.989], [5.599, 5.995, 10.396], [1.466, 3.866, 11.212], [1.569, 8.93, 13.804], [0.413, 8.789, 12.256], [7.324, 8.878, 19.108], [2.005, 0.839, 22.32], [2.169, 10.234, 18.574], [0.159, 6.349, 18.858], [3.754, 7.237, 22.752], [3.754, 10.044, 22.693], [7.253, 10.046, 22.701], [7.256, 1.988, 22.751], [3.755, 4.795, 22.698], [5.484, 3.213, 17.119], [0.236, 3.772, 18.977], [2.076, 6.412, 16.979], [8.995, 4.842, 20.745], [3.776, 8.868, 19.153], [9.004, 7.563, 20.937], [9.004, 0.841, 22.323], [5.503, 10.09, 20.739], [1.691, 1.428, 17.647], [2.286, 0.08, 14.602], [5.579, 9.924, 18.662], [0.265, 9.395, 18.949], [2.005, 6.089, 22.325], [9.044, 6.47, 16.773], [4.668, 5.803, 16.694], [8.994, 10.09, 20.739], [6.982, 0.786, 18.226], [7.252, 4.797, 22.706], [5.504, 4.841, 20.744], [5.506, 0.84, 22.324], [3.811, 3.539, 19.099], [5.417, 4.876, 18.489], [4.069, 0.725, 18.247], [3.754, 1.985, 22.751], [0.255, 3.426, 21.225], [0.284, 2.918, 16.952], [1.841, 5.233, 18.738], [2.002, 4.837, 20.742], [2.998, 2.59, 15.219], [3.756, 8.675, 21.222], [2.005, 2.311, 20.933], [5.505, 7.562, 20.939], [2.002, 10.086, 20.738], [3.761, 7.462, 17.497], [8.901, 5.211, 18.533], [0.252, 10.045, 22.69], [0.256, 7.237, 22.751], [7.255, 3.744, 19.042], [2.172, 3.882, 17.264], [0.255, 8.674, 21.221], [0.532, 4.45, 15.512], [7.255, 3.431, 21.228], [8.873, 10.299, 18.593], [7.256, 7.239, 22.753], [3.755, 3.426, 21.225], [9.383, 1.483, 17.68], [7.472, 2.473, 17.176], [0.256, 1.986, 22.75], [9.003, 6.092, 22.328], [5.507, 2.313, 20.939], [7.023, 6.195, 18.307], [7.42, 7.698, 16.873], [5.506, 6.09, 22.329], [9.005, 2.314, 20.937], [0.254, 4.796, 22.696], [5.493, 8.585, 17.152], [3.602, 2.436, 17.369], [3.737, 6.175, 19.038], [2.005, 7.56, 20.935], [0.398, 1.816, 15.083], [7.254, 8.68, 21.225], [8.932, 3.894, 17.028], [8.849, 9.121, 17.001], [9.077, 2.061, 13.769], [0.281, 7.838, 17.155], [2.688, 4.945, 15.343], [0.551, 7.779, 14.986], [7.64, 2.126, 15.293], [10.139, 5.905, 14.178], [10.373, 6.102, 11.834], [8.932, 7.586, 13.032]]}, "structure_after_r2SCAN": {"cell_angstrom": [10.5, 10.5, 28.0], "elements": "O Si O O O O O O O O O O O Si Si Si O O Si Si O O O O Si Si O Si Si O Si O Si O O O O Si O Si Si O O O Si O O O O O Si O O O O O O O Si O Si O Si O O Si Si Si Si O O O Hf O O Hf Hf O O O O O O O O O O O O Hf O O O Hf O Hf O O O O O O Hf O Hf O O Hf Hf Hf O O Hf O O O Hf Hf O O O O Hf O Hf Hf O Hf O Hf O Hf O O Hf Hf O O O Hf O O O Hf O O Ho Ho Ho O O Ho O O", "tags": "0110011100010000110011011111000110010011100000101001011000011110001100111112112222211121222111121121222111221121222211221121212211222112221112121111111111", "positions_angstrom": [[9.02, 7.674, 6.128], [9.931, 7.772, 11.415], [2.676, 7.039, 10.933], [6.569, 7.898, 8.738], [5.704, 0.952, 7.78], [3.312, 7.991, 13.29], [4.283, 5.621, 12.622], [2.359, 1.618, 10.034], [7.184, 9.766, 6.19], [5.627, 4.313, 5.562], [6.888, 3.154, 7.447], [9.886, 3.978, 12.796], [9.786, 10.264, 6.088], [10.114, 6.482, 6.466], [3.222, 9.884, 6.408], [6.782, 3.162, 5.819], [6.748, 6.476, 12.696], [6.765, 9.219, 12.651], [4.653, 4.762, 6.828], [9.652, 3.538, 6.103], [6.226, 3.948, 12.043], [0.283, 7.732, 9.98], [3.261, 10.345, 7.96], [5.77, 2.658, 9.823], [5.754, 5.509, 11.918], [3.013, 6.633, 12.444], [2.137, 9.48, 9.892], [2.029, 1.709, 14.29], [9.175, 4.836, 8.725], [6.327, 1.685, 5.328], [5.993, 0.391, 6.256], [7.104, 10.13, 10.19], [7.414, 7.856, 13.244], [0.166, 2.249, 5.961], [3.303, 5.57, 6.403], [2.475, 9.1, 16.873], [5.41, 5.811, 7.794], [2.508, 6.942, 6.82], [7.226, 7.789, 14.843], [5.496, 2.629, 11.406], [7.742, 8.835, 9.44], [2.224, 7.022, 8.413], [3.272, 8.268, 6.328], [9.987, 6.098, 8.058], [8.67, 9.215, 6.619], [1.891, 0.118, 5.787], [8.48, 8.014, 10.626], [4.352, 3.371, 7.664], [8.553, 0.658, 12.24], [10.084, 5.055, 5.656], [0.534, 0.724, 6.49], [9.687, 4.263, 10.125], [1.067, 7.062, 6.109], [1.727, 1.952, 12.687], [6.005, 1.224, 12.003], [8.748, 9.251, 8.24], [8.274, 3.358, 5.247], [9.363, 3.619, 7.686], [5.638, 2.512, 8.253], [3.919, 2.867, 11.677], [7.152, 0.051, 11.772], [1.905, 5.856, 13.36], [10.536, 4.58, 11.439], [4.597, 10.316, 5.688], [0.81, 0.624, 8.12], [6.348, 6.304, 8.994], [2.373, 2.6, 11.331], [1.85, 7.865, 9.769], [2.168, 0.381, 9.01], [7.698, 5.417, 8.989], [5.594, 5.995, 10.394], [1.529, 3.968, 11.114], [1.687, 9.018, 13.644], [0.455, 8.876, 12.169], [7.525, 9.027, 18.871], [2.212, 1.021, 22.087], [2.37, 10.377, 18.343], [0.364, 6.501, 18.637], [3.961, 7.42, 22.518], [3.961, 10.227, 22.459], [7.46, 10.229, 22.467], [7.463, 2.17, 22.517], [3.962, 4.978, 22.464], [5.682, 3.359, 16.888], [0.435, 3.938, 18.762], [2.267, 6.555, 16.74], [9.202, 5.024, 20.511], [3.97, 9.018, 18.92], [9.211, 7.745, 20.703], [9.211, 1.023, 22.089], [5.71, 10.272, 20.505], [1.9, 1.585, 17.465], [2.432, 0.173, 14.414], [5.769, 10.079, 18.426], [0.468, 9.537, 18.73], [2.212, 6.272, 22.091], [9.245, 6.609, 16.561], [4.851, 5.931, 16.477], [9.201, 10.273, 20.505], [7.18, 0.918, 17.981], [7.46, 4.98, 22.472], [5.711, 5.024, 20.51], [5.713, 1.022, 22.091], [4.029, 3.691, 18.876], [5.607, 5.026, 18.248], [4.267, 0.866, 18.005], [3.962, 2.168, 22.517], [0.463, 3.608, 20.991], [0.482, 3.053, 16.767], [2.048, 5.396, 18.504], [2.209, 5.02, 20.509], [3.131, 2.698, 15.015], [3.964, 8.858, 20.988], [2.213, 2.493, 20.699], [5.712, 7.745, 20.706], [2.209, 10.268, 20.504], [3.954, 7.612, 17.25], [9.103, 5.347, 18.305], [0.46, 10.227, 22.457], [0.463, 7.42, 22.517], [7.45, 3.893, 18.824], [2.397, 4.027, 17.068], [0.462, 8.857, 20.987], [0.736, 4.554, 15.374], [7.462, 3.613, 20.994], [9.076, 10.45, 18.359], [7.463, 7.421, 22.519], [3.963, 3.609, 20.991], [9.572, 1.647, 17.505], [7.663, 2.615, 16.954], [0.464, 2.168, 22.516], [9.21, 6.274, 22.094], [5.714, 2.495, 20.705], [7.224, 6.337, 18.119], [7.622, 7.851, 16.732], [5.713, 6.273, 22.095], [9.212, 2.497, 20.703], [0.461, 4.978, 22.462], [5.684, 8.732, 16.944], [3.808, 2.578, 17.144], [3.939, 6.347, 18.808], [2.212, 7.742, 20.701], [0.538, 1.879, 14.971], [7.461, 8.862, 20.991], [9.116, 4.037, 16.808], [9.072, 9.268, 16.78], [9.261, 2.072, 13.598], [0.475, 7.981, 16.97], [2.879, 5.057, 15.148], [0.67, 7.896, 14.832], [7.836, 2.206, 15.095], [10.241, 6.001, 14.126], [10.406, 6.164, 11.793], [9.0, 7.66, 12.981]]}, "notes_on_the_results": {"known_limit": "Where our DFT code holds a lanthanide's 4f shell in the core, it uses pslibrary's PAW files with an added f projector. That projector was set by agreement with VASP, so a repeat in VASP isn't wholly independent. "}, "run_times": ["melt and quench of 2 cells with the learned potential PET-MAD, 64 runs (154 atoms): 1,901 to 5,498 s each on 4 vCPUs (AMD EPYC, Intel Xeon).", "r²SCAN relaxation in our DFT code, 128 runs (154 atoms): 103 to 530 s each on 16 vCPUs (AMD EPYC, Intel Xeon).", "HSE06 single point in our DFT code, 4 runs (154 atoms): 610 to 1,066 s each on 16 vCPUs (AMD EPYC, Intel Xeon)."]}